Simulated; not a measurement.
{"formula": "Ta9VO25", "space_group": "I-4", "property": "point defect", "of": {"defect": "Cl on O's site", "site": ["O", "8g", 0.0563, 0.4275, 0.4885]}, "method": {"name": "r²SCAN supercell at one k-point, searched from several starting structures in PBEsol, relaxed in VASP, given its energies by single points in our DFT code, corrected for its size, and set against HSE06's band edges", "program": "VASP 6.6.1 for the supercells' structures, with our DFT code for their energies, our DFT code for the band edges and the permittivity, and pydefect 0.10.1 for the correction", "known_error": "Twenty donors' levels were 0.15 eV from measured ones on average, but the seven deeper than 0.1 eV were 0.4 off and the worst 1.4; formation energies were 0.5 eV off for Schottky and Frenkel pairs, nearly all in halides, and a like calculation of neutral oxygen vacancies was 0.8 eV off. All those tests but the oxygen vacancies' had VASP's energies for the supercells, and not our DFT code's. The cells weren't relaxed again in our DFT code, which would usually change the energies only slightly. A capture's relaxation and emission peak are more sensitive to that."}, "notes": ["The remaining notes are on the crystal's structure and ground state.", "In our tests on thirteen oxides of pentavalent V, the gap in r²SCAN was from 13% narrower than the measured one to 30% wider, and more often wider."], "structure": {"cell": {"a": 15.734, "c": 3.828}, "sites": [["Ta", "2a", 0, 0, 0], ["Ta", "8g", 0.1033, 0.2201, 0.9984], ["Ta", "8g", 0.1184, 0.6764, 0.997], ["V", "2c", 0, 0.5, 0.25], ["O", "2b", 0, 0, 0.5], ["O", "8g", 0.0114, 0.7211, 0.9954], ["O", "8g", 0.052, 0.1157, 0], ["O", "8g", 0.0563, 0.4275, 0.4885], ["O", "8g", 0.1128, 0.2524, 0.4975], ["O", "8g", 0.1475, 0.6585, 0.5024], ["O", "8g", 0.1767, 0.7833, 0.0066]], "relaxed_in": "r²SCAN", "starting_structure": "a calculated one from the Materials Project"}, "values": {"host_band_gap_eV": 4.05, "stable_charges": [1, 0, -1], "transition_levels": [{"charges": "+1/0", "above_valence_band_eV": 3.02, "below_conduction_band_eV": 1.03}, {"charges": "0/-1", "above_valence_band_eV": 3.78, "below_conduction_band_eV": 0.27}], "formation_energy_with_fermi_level_at_valence_band_top_eV": {"+1": -1.74, "0": 1.28, "-1": 5.06}, "formation_energy_with_fermi_level_in_mid_gap_eV": 0.29, "growth_for_these_energies": {"favours_the_defect": "most", "chemical_potentials_from_elements_at_0_K_eV": {"Cl": -1.24, "O": -2.6}, "in_equilibrium_with": ["solid Ta₂O₅ (structure by analogy)", "solid Ta₃O₇Cl (structure by analogy)", "solid TaVO₄ from the Materials Project"]}, "unpaired_electrons": {"+1": 0, "0": 1, "-1": 0}, "capture_of_a_carrier": {"charge_before": 0, "captures": "hole", "zero_phonon_line_eV": 3.01, "relaxation_energy_eV": 1.06, "mean_phonon_energy_meV": 82, "huang_rhys_factor": 13.0, "classical_barrier_to_nonradiative_capture_eV": 0.9, "emission_peak_if_radiative_eV": 1.95, "emission_width_at_300_K_eV": 0.72}}, "ground_state": {"method": "r²SCAN", "program": "our DFT code", "energy_above_hull_meV_per_atom": 0, "magnetic_order": "none"}, "notes_on_the_results": {"notes": ["Charges from +1 to −1 were calculated, in a supercell of 105 atoms whose images lie 11.5 Å apart. There, at one mean-value k-point, away from Γ, VASP relaxed twelve defect structures with PBEsol, and then, with r²SCAN, the best at each charge that the defect held. A relaxation stops, often at its first step in the second functional, once it is predicted to gain under 4 meV more in the first or 8 meV in the second, and that gain is counted. One that runs out of steps may have up to 50 meV left. The size correction (after Kumagai and Oba) uses a static permittivity of 35 to 55 by axis. Of three sites it is on the one that is lowest at a charge of +1, by 0.08 and 0.21 eV in PBEsol. Its other charges were started only there, and on another site its levels may differ. Of the seven sites that O has, only three were calculated.", "Aligned by the mean electrostatic potential, HSE06's valence-band top lies 0.70 eV below r²SCAN's, and its conduction-band bottom 0.35 eV above r²SCAN's, whose gap is 3.00 eV with the supercell's settings. These values leave out spin–orbit coupling, which hardly changes the ground state's gap. Unless it is said below, a deep level stays put while those edges move, so its depth changes by that edge's shift.", "The formation energies and levels are from single points in our DFT code with r²SCAN, at the same k-point, on the structures that VASP relaxed: the perfect cell's and the defect's at charges of +1, 0 and −1. The elements' energies are our DFT code's too, as the chemical potentials are. The structures, the spins, the orbitals that decide which states count and the relaxation that follows a capture are VASP's. So are r²SCAN's own gap and band edges above, and the energy by which the perfect crystal traps a carrier, which therefore compares only roughly with the energies here.", "At a charge of +1, it has 1 V at 2.34 Å, 1 Ta at 2.48 Å and 2 O at 2.73 to 2.81 Å, where O had 1 V at 1.71 Å, 1 Ta at 2.02 Å and 2 O at 2.74 to 2.86 Å, and lies 0.3 Å off the site, and one V atom has moved 0.8 Å away from the defect's site. At a charge of 0, with one unpaired electron and 83% of the atoms' spin on one V, it has 1 V at 2.37 Å, 1 Ta at 2.46 Å and 2 O at 2.80 to 2.83 Å, where O had 1 V at 1.71 Å, 1 Ta at 2.02 Å and 2 O at 2.74 to 2.86 Å, and lies 0.3 Å off the site, and one V atom has moved 0.8 Å away from the defect's site. At a charge of −1, it has 1 V at 2.42 Å, 1 Ta at 2.43 Å and 4 O at 2.86 to 2.94 Å, where O had 1 V at 1.71 Å, 1 Ta at 2.02 Å and 4 O at 2.74 to 2.89 Å, and lies 0.3 Å off the site, and one V atom has moved 1.1 Å away from the defect's site.", "At a charge of 0 the defect can capture a hole from the valence-band top, which frees 3.01 eV. The atoms then move, by 2.9 amu^½ Å in mass-weighted distance, and give 1.06 eV to phonons, so the emission peaks at 1.95 eV. Of that relaxation, 0.31 eV is the correction for the cell's size, mostly for the ions' polarisation beyond it. The motion and its forces are only those within the cell. By the forces that set off that motion, the phonons' mean energy is 82 meV, and so the Huang–Rhys factor is 13. That makes the band 0.69 eV wide at half its height in the cold, and 0.72 eV at 300 K. The two states' parabolas cross 0.90 eV up, which is the classical barrier to capture without light. Any error in HSE06's gap passes into these energies. Stiff modes rule the phonons' mean energy, so the Huang–Rhys factor is a lower bound. The hole is taken from its band's edge, though by this method it first traps itself in this crystal, by 0.59 eV, which would lower the zero-phonon line by as much. In our tests in GaN, this method's emission peaks were 0.15 to 0.9 eV too low.", "Cl₂ and O₂ are taken as no richer than at 1000 K and 1 bar, and all else is at 0 K. With the Fermi level less than 1.74 eV above the valence-band top its energy is below zero, so it would form until it had pushed the Fermi level back.", "The level (0/−1) lies inside r²SCAN's own conduction band, and would leave the gap if it moved with that edge to HSE06's. By this method, the last electron at a charge of −1 is bound hardly more deeply, if at all, than one that traps itself in the perfect crystal, which gains 0.65 eV with its self-interaction avoided. So it may belong or pass to the host, and that charge may not be stable. Only the nearest neighbours are listed, so longer bonds may be left out. In such a compound of Ta and V, HSE06's gap may be too wide as well as too narrow, and the levels' depths err with it. The edges' error also passes into the formation energies of charged states, and of those with a shallow or localised carrier."]}, "run_times": {"this_property": ["Our DFT code, r²SCAN single point, 5 runs: from 26 s (35 atoms, 24 k-points) to 3.5 min (105 atoms, 1 k-point, spin-polarised) on 4 vCPUs, summing to 9.0 min.", "Our DFT code, HSE06 single point with band energies (35 atoms, 24 k-points, bands at 3 k-points): 5.2 min on 16 vCPUs (AMD EPYC).", "Our DFT code, r²SCAN single point with band energies (35 atoms, 40 k-points, bands at 4 k-points): 15 s on 16 vCPUs (AMD EPYC).", "Our DFT code, r²SCAN DFPT Γ-point phonons, permittivity and Born charges with their ground state (35 atoms, 24 k-points, further k-points of its own for the field's response): 2.6 min on 16 vCPUs (AMD EPYC).", "Our DFT code, r²SCAN DFPT Γ-point phonons with their ground state (35 atoms, 80 k-points): 4.8 min on 16 vCPUs (AMD EPYC).", "pydefect, finite-size charge corrections, 13 runs: 2 to 3 s each on 4 vCPUs, summing to 30 s.", "Its runs, timed or not, include those on the perfect crystal, and any on an element, but not those behind its hull of competing phases."]}}